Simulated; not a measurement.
{"formula": "Sr3Mg2In", "space_group": "P-3m1", "property": "surface energy and work function", "of": {"face": "(1 0 -1 0)", "termination": "Sr2MgIn, with Sr2Mg2 at 1.68 Å beneath it as cut"}, "method": {"name": "r²SCAN on a slab", "program": "dft", "known_error": "In our r²SCAN tests, work functions were 0.2 eV too low on average and up to 0.7 (37 faces of 16 crystals), and five elements' mean surface energies within 21% of measurement; compounds' are untested."}, "notes": ["The surface stress is rough: in our test on one face of a metal, it went from 0.8 to 1.9 N/m with the mesh and the thickness.", "The slab is bare and stoichiometric. A learned potential (PET-OMat) chose its cut and starting positions, from which r²SCAN relaxed it. A reconstruction may have been missed, and no other thickness was tried."], "structure": {"cell": {"a": 5.836, "c": 14.35}, "sites": [["Sr", "2c", 0, 0, 0.2441], ["Sr", "2d", "1/3", "2/3", 0.0829], ["Sr", "2d", "1/3", "2/3", 0.5893], ["Mg", "1a", 0, 0, 0], ["Mg", "1b", 0, 0, 0.5], ["Mg", "2d", "1/3", "2/3", 0.3356], ["In", "2d", "1/3", "2/3", 0.8341]], "relaxed_in": "r²SCAN", "starting_structure": "a calculated one from the Alexandria database", "slab": {"atoms": 36, "thickness_A": 15.2, "surface_cell": {"a": 5.84, "b": 14.35, "gamma": 90.0}}}, "values": {"surface_energy_J_per_m2": 0.64, "work_function_eV": 2.87, "tensile_surface_stress_averaged_over_directions_N_per_m": 0.3, "outer_atoms_move_out_from_slab_middle_A": {"Sr": {"least": -0.08, "greatest": 0.17}, "Mg": -0.17, "In": -0.52}}, "ground_state": {"method": "r²SCAN", "program": "dft", "energy_above_hull_meV_per_atom": 46, "magnetic_order": "none"}, "notes_on_the_results": {"notes": ["The cut breaks 11.9 Sr–Mg (3.54 to 3.62 Å), 7.2 Sr–In (3.55 to 3.57 Å) and 7.2 Sr–Sr (4.09 to 4.13 Å) bonds per nm², for the two new faces together."]}, "run_times": {"this_property": ["The learned potential PET-OMat, first guess at the structure, which DFT may not use (12 atoms): 7 s on 4 vCPUs (Intel Xeon).", "The learned potential PET-OMat, screening and relaxations of candidate slabs, 3 runs (at most 112 atoms): from 26 s (1 face) to 5.1 min (15 faces) on 16 vCPUs (Intel Xeon), summing to 6.2 min.", "r²SCAN relaxation in a fixed cell, 4 runs (cell with vacuum): from 10 s (12 atoms, 49 k-points, 4 steps) to 2.4 min (48 atoms, 12 k-points, 6 steps) on 16 vCPUs, summing to 4.6 min.", "r²SCAN single point, 7 runs: from 13 s (12 atoms, 500 k-points) to 84 s (48 atoms, 24 k-points, cell with vacuum) on 16 vCPUs, summing to 4.2 min.", "r²SCAN single point (12 atoms, 100 k-points, cell with vacuum): 39 s on 4 vCPUs (Intel Xeon).", "Together these used 4.1 vCPU-hours.", "These runs were for 4 cuts of its faces together."]}}